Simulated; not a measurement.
{"formula": "Ca3Zn3Te2O12", "space_group": "Ia-3d", "property": "pair of antisites", "of": {"defect": "Ca and Zn on each other's sites", "charge": 0}, "method": {"name": "r²SCAN supercell, relaxed in a fixed cell", "program": "dft", "known_error": "It wasn't checked against measurement; in our tests larger cells changed it by up to 0.52 eV, and may change it by more where the two atoms aren't neighbours or leave their sites."}, "notes": ["Two nearby atoms of unlike elements, from among Ca, Te and Zn, were exchanged in a supercell of 80 atoms that repeats every 10.9 Å, and all atoms were relaxed in the fixed cell.", "Only the neutral defect was calculated, though in a crystal with a gap a charged one may cost less.", "The values leave out spin–orbit coupling.", "The remaining notes are on the crystal's structure and ground state.", "The gap in r²SCAN is typically 20 to 30% too narrow, by our tests."], "structure": {"cell": {"a": 12.575}, "sites": [["Ca", "24c", 0.125, 0, 0.25], ["Zn", "24d", 0.375, 0, 0.25], ["Te", "16a", 0, 0, 0], ["O", "96h", 0.0268, 0.0499, 0.6429]], "relaxed_in": "r²SCAN", "starting_structure": "a measured one from the Crystallography Open Database"}, "values": {"energy_to_exchange_two_nearby_atoms_eV": 2.88}, "ground_state": {"method": "r²SCAN", "program": "dft", "energy_above_hull_meV_per_atom": 0, "magnetic_order": "none"}, "notes_on_the_results": {"notes": ["The cheapest pair is Ca–Zn (3.14 Å), whose exchange takes 2.88 eV.", "The mean distance to the atoms that were nearest to each site goes from 2.48 to 2.43 Å with Zn on Ca's site (8 O, which end at 2.15 to 2.73 Å) and from 1.93 to 2.14 Å with Ca on Zn's site (4 O). Those atoms are each site's nearest before the swap, and needn't be so afterwards. The distances that shorten by 0.4 Å or more, to under 3.6 Å, are 2 O–O from 3.95 to 3.39 Å.", "The crystal's gap in r²SCAN is 3.03 eV, and the swap leaves no level deep in it, and no free electrons or holes.", "A learned potential (PET-OMat) gave DFT its first guess, and found no other low minimum by pushing the atoms around this pair, leaving aside any in which it goes back. Further pairs were relaxed only with that potential, which puts Te–Zn (3.51 Å) and Ca–Te (3.51 Å) higher, though it can misrank them."]}, "run_times": {"this_property": ["The learned potential PET-OMat, relaxations of a supercell with an antisite pair (80 atoms, 3 defect positions): 1.7 min on 16 vCPUs (AMD EPYC).", "r²SCAN relaxation in a fixed cell, 2 runs (80 atoms, 2×2×2 k-mesh): 26 s (5 steps) and 29 s (4 steps) on 16 vCPUs (AMD EPYC).", "r²SCAN single point, 4 runs (80 atoms): from 11 s (3×3×3 k-mesh) to 33 s (2×2×2 k-mesh, spin-polarised) on 16 vCPUs (AMD EPYC), summing to 1.8 min.", "Together these used 70 vCPU-minutes.", "Its runs, timed or not, include those on the perfect crystal."]}}